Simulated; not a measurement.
{"formula": "Rb3Y2PaS6", "space_group": "C2/m", "property": "Bader charges", "method": {"name": "r²SCAN+rVV10, with Bader's analysis of the density", "program": "our DFT code", "known_error": "In our tests on over 100 crystals, our DFT code's and VASP's mean charges of an element differed by 0.01 e in the median, and by about 0.3 e at most, in perchlorates, where our DFT code's match a calculation with all the electrons."}, "notes": ["A Bader charge is not an oxidation state: in a salt it's usually smaller, and in an alloy it also counts how the atoms share the space.", "Our own script averages the atoms' charges, and gives any maximum of the density on a bond between two like atoms of a non-metal or metalloid to those atoms.", "Electrons between the atoms, as in an electride, count as an atom's unless the density has a maximum there.", "The values leave out spin–orbit coupling.", "The remaining notes are on the crystal's structure and ground state.", "Few compounds of Pa have been made, so a missing competing phase is likelier than usual.", "A partly filled 5f shell has several states in r²SCAN, and a calculation can end in one that is up to 0.1 eV per atom above the lowest, with another gap and another ranking of the magnetic orders.", "r²SCAN puts the filled 5f levels of protactinium too high and the empty ones too low, which can close a gap.", "r²SCAN+rVV10 can give a metal moments that are too large, or that the real one lacks, and can choose the wrong order."], "caution": "The crystal's structure or ground state is in some doubt; see the notes after the results.", "values": {"mean_charges_e": {"Rb": 0.78, "Y": 1.96, "Pa": 2.14, "S": -1.4}, "mean_basin_volumes_Å3": {"Rb": 27.0, "Y": 15.1, "Pa": 21.0, "S": 32.1}}, "structure": {"cell": {"a": 7.013, "b": 12.146, "c": 7.979, "beta": 107.04}, "sites": [["Rb", "2a", 0, 0, 0], ["Rb", "4g", 0, 0.3326, 0], ["Y", "4h", 0, 0.1665, 0.5], ["Pa", "2d", 0, 0.5, 0.5], ["S", "4i", 0.2325, 0, 0.6968], ["S", "8j", 0.2321, 0.3334, 0.6964]], "relaxed_in": "r²SCAN+rVV10", "starting_structure": "a calculated one from the Alexandria database"}, "ground_state": {"method": "r²SCAN+rVV10", "program": "our DFT code", "energy_above_hull_meV_per_atom": 35, "magnetic_order": "antiferromagnetic"}, "notes_on_the_results": {"notes": ["The remaining notes are on the crystal's structure and ground state.", "The ground state's moments on protactinium are the spins alone, without the orbital moments that spin–orbit coupling brings. The real moments on protactinium, and their order, may be quite different, or they may vanish."]}, "run_times": {"this_property": ["Our DFT code, r²SCAN+rVV10 single point with Bader charges (24 atoms, 147 k-points, spin-polarised): 2.7 min on 16 vCPUs (Intel Xeon)."]}}